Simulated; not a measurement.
{"formula": "Zr6Ga3C2N", "space_group": "C2/m", "property": "optical response and colour of a metal", "method": {"name": "r²SCAN", "program": "dft", "known_error": "In our tests on 21 metals, its reflectance near 633 nm missed the measured one by 4 percentage points in the median, but by 19 to 28 in copper, TiN and AuAl₂, and in an earlier test by 38 in VN."}, "notes": ["The spectrum is that of independent particles, without local fields or spin–orbit coupling. The free electrons' damping isn't calculated, but taken as 0.1 eV. The transitions between bands are smeared by 0.1 eV, and their lifetimes, which would smooth peaks and dips, are left out.", "A reflectance is a flat surface's at normal incidence, and the colour is that of its mirror reflection in daylight. They and ε are means over polarisations. The film is free-standing and has that mean ε, and the sunlight is AM1.5G. The sphere is far smaller than the wavelength, and a value for a range is a mean over photon energy.", "The lowest plasmon is taken as the first energy at which ε₁ rises through zero with an ε₂ under 2, or under 5 if that zero is sharp. The strongest peak of energy loss can lie far higher. Over 8 eV ε₁ often grazes zero, so the plasmon can be many eV wide, and another zero could have counted. Its energy hasn't been tested against measurement."], "values": {"unscreened_plasma_energy_of_free_electrons_eV": 3.37, "least_unscreened_plasma_energy_over_polarisations_eV": 1.63, "polarisation_of_plasmon_and_onset": "in the direction in which the crystal conducts best", "lowest_plasmon_eV": 16.1, "interband_onset_eV": null, "reflectance_percent": {"450 nm": 50, "550 nm": 52, "633 nm": 53, "650 nm": 54}, "permittivity_at_633_nm": {"ε1": 1.7, "ε2": 21}, "interband_ε2": {"0.5 eV": 41, "0.75 eV": 33, "1 eV": 28, "1.25 eV": 28, "1.5 eV": 25, "2 eV": 20, "3 eV": 13, "5 eV": 9.1}, "colour_CIELAB": {"L*": 77, "a*": -2, "b*": 3, "C*": 3}, "sunlight_absorbed_by_an_opaque_piece_percent": 45, "daylight_through_a_10_nm_film_percent": 23, "width_of_hyperbolic_range_eV": 0.0, "absorption_of_a_small_sphere_in_water_um2_per_um3": {"400 to 700 nm": 15, "700 to 1350 nm": 4.8}, "mean_interband_ε2_from_800_to_2500_nm": 30}, "structure": {"cell": {"a": 5.743, "b": 9.955, "c": 7.219, "beta": 105.46}, "sites": [["Zr", "4i", 0.2283, 0, 0.6814], ["Zr", "8j", 0.2271, 0.3337, 0.6813], ["Ga", "2a", 0, 0, 0], ["Ga", "4g", 0, 0.3321, 0], ["C", "4h", 0, 0.1667, 0.5], ["N", "2d", 0, 0.5, 0.5]], "relaxed_in": "r²SCAN", "starting_structure": "a calculated one from the Alexandria database"}, "ground_state": {"method": "r²SCAN", "program": "dft", "energy_above_hull_meV_per_atom": 71, "magnetic_order": "none"}, "notes_on_the_results": {"notes": ["The free electrons' plasma energy is 3.37 eV (4.0 along b, 4.0 along a and 1.6 perpendicular to the ab plane). The plasmon is given for light polarised in the direction in which the crystal conducts best. That polarisation's ε₁ first rises through zero at 0.87 eV, but with an ε₂ of 30 that is too damped to count as a plasmon. The lowest zero that is sharp, or has little loss, is the plasmon at 16.10 eV.", "For light polarised in the direction in which the crystal conducts best, the ε₂ of the transitions between bands is already over 1 at 0.3 eV, the lowest energy that is looked at, so no onset is given. A clear window, in which it stays under 1 just above the plasmon, is looked for only where the plasmon lies under 5 eV.", "At 633 nm, by axis, ε is −1.1 + 22i along a, −0.72 + 22i along b and 6.8 + 19i perpendicular to the ab plane. Depending on the polarisation, the reflectance runs from 48 to 56%, a contrast of 8 points.", "The absorption of a small sphere of it in water has no strong, clear peak between 0.5 and 5 eV, but rises to 54 μm² per μm³ by 5 eV. The sphere's plasmon needs ε₁ near −3.5 and a small ε₂.", "From 2.65 eV to 6.13 eV, ε₁ is negative for one polarisation and positive for another, and that is the widest of several such stretches. But to count as hyperbolic it has to be larger in size than ε₂ in both, and no such range is 0.05 eV wide. Within that stretch it comes nearest at 5.76 eV, where ε is −1.8 + 7.1i along b and 1.8 + 8.8i nearly perpendicular to the ab plane."]}, "run_times": {"this_property": ["r²SCAN single point with independent-particle optics (12 atoms, 324 k-points, 153 bands, k·p interpolation between the k-points): 69 s on 16 vCPUs (AMD EPYC)."]}}